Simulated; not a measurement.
{"formula": "RuSiP3O11", "space_group": "R-3c", "property": "phonon spectrum", "method": {"name": "harmonic phonons by finite displacements in r²SCAN", "program": "The DFT code for the forces and phonopy 4.13 for the interpolation, with our own scripts for the force constants and sums", "known_error": "In our tests of r²SCAN on magnetic insulators, mostly with a U, the highest optical frequency at Γ, without any longitudinal shift, was typically 1% from the measured one and at worst 35% (17 crystals), and the entropy, which lacks the spins' part, up to 22% too low (4)."}, "notes": ["The force constants are from frozen waves at 4 distinct wavevectors, on a superlattice that is at least 16 Å across.", "The LO–TO splitting is from Born charges and ε∞ found by perturbation theory with PBEsol+U, on the crystal as relaxed in PBEsol+U, with a U of 3.5 eV on Ru, so the longitudinal modes and the highest frequency are less sure than the rest.", "The optical frequencies at Γ are without the shift of the longitudinal modes.", "The sums over the modes are given whether or not the crystal survives to each temperature, and leave out anharmonicity, thermal expansion and the spins' part.", "An instability between the calculated wavevectors could be missed, as could a weak one to a uniform strain.", "The Debye temperature is that of a Debye spectrum with the same mean frequency, and can lie far from the usual one, which rests on the sound waves.", "The dispersion's lines are in the reciprocal axes of the conventional cell, and run from Γ up to the wave that doubles the primitive cell. A point with * is interpolated, which is least sure for the lowest branches, and can make a real mode imaginary. At ζ = 0 the longitudinal modes have their shift for that direction. Only the lowest and the highest modes are listed, and … stands for the rest.", "Wavevectors q are in the reciprocal axes of the conventional cell.", "The remaining notes are on the crystal's structure and ground state.", "r²SCAN can choose the wrong magnetic order, or give one to a crystal that really has none."], "caution": "The crystal's structure or ground state is in some doubt; see the notes after the results.", "values": {"has_imaginary_modes": false, "highest_frequency_cm-1": 1324, "optical_frequencies_at_gamma_cm-1": [52, 52, 76, 76, 77, 77, 111, 111, 125, 128, 133, 134, 134, 134, 134, 134, 155, 155, 160, 163, 168, 168, 172, 172, 178, 181, 183, 183, 187, 187, 192, 194, 194, 197, 197, 199, 205, 205, 213, 224, 224, 239, 239, 244, 250, 250, 252, 253, 253, 256, 268, 273, 274, 274, 280, 290, 295, 295, 299, 299, 308, 322, 323, 326, 326, 331, 331, 336, 337, 340, 340, 354, 354, 361, 361, 367, 386, 393, 393, 394, 394, 407, 407, 413, 413, 417, 431, 431, 439, 439, 443, 443, 454, 454, 454, 454, 463, 467, 468, 471, 471, 489, 489, 490, 499, 499, 508, 519, 529, 530, 530, 539, 539, 570, 578, 587, 599, 599, 602, 610, 610, 611, 611, 614, 621, 621, 630, 674, 680, 701, 701, 703, 703, 764, 771, 771, 773, 773, 791, 798, 823, 823, 825, 827, 827, 925, 925, 930, 930, 949, 1019, 1019, 1028, 1028, 1030, 1030, 1035, 1035, 1039, 1054, 1073, 1073, 1075, 1075, 1086, 1088, 1102, 1113, 1113, 1117, 1117, 1122, 1130, 1130, 1130, 1140, 1140, 1149, 1149, 1150, 1150, 1155, 1157, 1186, 1203, 1268, 1271, 1301, 1319], "highest_longitudinal_frequency_at_gamma_cm-1": 1324, "frequencies_at_zone_boundary_cm-1": {"q = (0, 0, 3/2)": [35, 35, 35, 35, 82, 82, 85, 85, 85, 85, 113, 113, 113, 113, 114, 114, 146, 146, 146, 146, 166, 166, 169, 169, 171, 171, 171, 171, 184, 184, 184, 184, 186, 186, 197, 197, 197, 197, 206, 206, 211, 211, 211, 211, 245, 245, 245, 245, 245, 245, 271, 271, 271, 271, 272, 272, 282, 282, 288, 288, 294, 294, 294, 294, 322, 322, 331, 331, 331, 331, 339, 339, 339, 339, 342, 342, 370, 370, 382, 382, 382, 382, 404, 404, 404, 404, 411, 411, 433, 433, 433, 433, 441, 441, 452, 452, 452, 452, 461, 461, 461, 461, 468, 468, 494, 494, 494, 494, 518, 518, 533, 533, 535, 535, 535, 535, 576, 576, 596, 596, 602, 602, 602, 602, 618, 618, 618, 618, 620, 620, 679, 679, 702, 702, 702, 702, 772, 772, 772, 772, 773, 773, 817, 817, 825, 825, 825, 825, 928, 928, 928, 928, 1023, 1023, 1023, 1023, 1033, 1033, 1033, 1033, 1037, 1037, 1074, 1074, 1074, 1074, 1080, 1080, 1113, 1113, 1114, 1114, 1114, 1114, 1129, 1129, 1136, 1136, 1136, 1136, 1150, 1150, 1150, 1150, 1157, 1157, 1194, 1194, 1273, 1273, 1322, 1322], "q = (0, 1/2, 1)": [60, 71, 72, 86, 89, 90, 91, 97, 97, 102, 106, 112, 113, 119, 123, 126, 129, 131, 134, 136, 136, 141, 147, 152, 156, 164, 164, 166, 166, 172, 175, 182, 192, 192, 196, 200, 202, 207, 211, 215, 221, 221, 228, 231, 233, 239, 241, 249, 258, 259, 260, 261, 268, 269, 280, 280, 282, 284, 290, 291, 297, 300, 305, 306, 310, 311, 323, 325, 330, 334, 344, 345, 347, 351, 363, 367, 370, 370, 373, 378, 380, 381, 392, 393, 398, 400, 405, 410, 427, 432, 433, 436, 436, 439, 440, 444, 449, 456, 458, 463, 466, 471, 471, 475, 485, 494, 495, 501, 505, 508, 516, 521, 531, 537, 537, 546, 573, 584, 598, 598, 600, 603, 603, 610, 612, 614, 616, 621, 626, 630, 674, 678, 709, 711, 722, 723, 728, 734, 771, 773, 784, 792, 799, 816, 817, 820, 842, 844, 925, 932, 936, 945, 946, 957, 1023, 1030, 1036, 1038, 1039, 1042, 1046, 1050, 1058, 1062, 1068, 1069, 1074, 1076, 1079, 1082, 1104, 1107, 1115, 1117, 1118, 1122, 1135, 1138, 1149, 1150, 1157, 1158, 1158, 1166, 1169, 1171, 1246, 1251, 1264, 1266, 1308, 1311], "q = (1/2, 0, 1/2)": [68, 68, 80, 80, 90, 90, 94, 94, 100, 100, 102, 102, 115, 115, 123, 123, 134, 134, 136, 136, 140, 140, 152, 152, 155, 155, 164, 164, 173, 173, 179, 179, 187, 187, 199, 199, 210, 210, 216, 216, 219, 219, 223, 223, 241, 241, 249, 249, 257, 257, 263, 263, 268, 268, 272, 272, 283, 283, 287, 287, 298, 298, 307, 307, 314, 314, 328, 328, 334, 334, 339, 339, 350, 350, 357, 357, 367, 367, 382, 382, 389, 389, 390, 390, 397, 397, 412, 412, 423, 423, 426, 426, 440, 440, 446, 446, 455, 455, 460, 460, 468, 468, 473, 473, 487, 487, 500, 500, 506, 506, 521, 521, 533, 533, 538, 538, 581, 581, 599, 599, 600, 600, 604, 604, 612, 612, 623, 623, 629, 629, 675, 675, 710, 710, 723, 723, 731, 731, 772, 772, 787, 787, 806, 806, 821, 821, 843, 843, 929, 929, 934, 934, 956, 956, 1025, 1025, 1037, 1037, 1042, 1042, 1049, 1049, 1058, 1058, 1070, 1070, 1075, 1075, 1080, 1080, 1106, 1106, 1114, 1114, 1121, 1121, 1136, 1136, 1149, 1149, 1160, 1160, 1163, 1163, 1166, 1166, 1253, 1253, 1262, 1262, 1308, 1308]}, "dispersion_cm-1": {"(ζ, 0, 0)": {"ζ = 0": [0, 0, 0, 52, 52, 76, 76, 77, 77, 111, 111, 125, 128, 133, 134, 134, 134, 134, 134, 155, 155, 160, 163, 168, "…", 1250, 1268, 1271, 1301, 1319], "ζ = 3/4*": [51, 52, 60, 69, 71, 81, 83, 92, 97, 99, 109, 115, 119, 123, 124, "…", 1231, 1270, 1271, 1312, 1315], "ζ = 3/2": [60, 71, 72, 86, 89, 90, 91, 97, 97, 102, 106, 112, 113, 119, 123, "…", 1251, 1264, 1266, 1308, 1311]}, "(ζ, ζ, 0)": {"ζ = 0": [0, 0, 0, 52, 52, 76, 76, 77, 77, 111, 111, 125, 128, 133, 134, 134, 134, 134, 134, 155, 155, 160, 163, 168, "…", 1250, 1268, 1271, 1301, 1319], "ζ = 1/3*": [68, 69, 77, 83, 83, 88, 90, 96, 97, 101, 107, 109, 114, 119, 122, "…", 1258, 1258, 1262, 1308, 1309], "ζ = 1/2": [60, 71, 72, 86, 89, 90, 91, 97, 97, 102, 106, 112, 113, 119, 123, "…", 1251, 1264, 1266, 1308, 1311]}, "(0, 0, ζ)": {"ζ = 0": [0, 0, 0, 52, 52, 76, 76, 77, 77, 111, 111, 125, 128, 133, 134, 134, 134, 134, 134, 155, 155, 160, 163, 168, 168, "…", 1203, 1271, 1272, 1319, 1324], "ζ = 3/4*": [19, 19, 44, 48, 48, 75, 75, 85, 85, 107, 110, 110, 115, 124, 124, 134, 139, 139, 153, 153, 153, 153, 169, 169, "…", 1200, 1272, 1273, 1320, 1324], "ζ = 3/2": [35, 35, 35, 35, 82, 82, 85, 85, 85, 85, 113, 113, 113, 113, 114, 114, 146, 146, 146, 146, 166, 166, 169, 169, 171, 171, 171, 171, 184, 184, 184, 184, 186, 186, 197, 197, 197, 197, 206, 206, 211, 211, 211, 211, 245, 245, "…", 1150, 1150, 1150, 1150, 1157, 1157, 1194, 1194, 1273, 1273, 1322, 1322]}}, "density_of_states": {"bin_width_cm-1": 100, "percent_of_modes": [5, 14, 13, 12, 12, 7, 6, 5, 3, 3, 8, 8, 2, 1]}, "mean_frequency_cm-1": 545, "mean_frequency_by_element_cm-1": {"Ru": 242, "Si": 608, "P": 636, "O": 542}, "debye_temperature_of_the_mean_frequency_K": 1045, "widest_gap_cm-1": 80, "branch_groups": [{"branches": 116, "range_cm-1": [0, 546], "kinetic_energy_percent": {"O": 71, "P": 14}}, {"branches": 14, "range_cm-1": [570, 631], "kinetic_energy_percent": {"O": 70, "P": 23}}, {"branches": 2, "range_cm-1": [674, 680], "kinetic_energy_percent": {"O": 60, "P": 33}}, {"branches": 16, "range_cm-1": [701, 845], "kinetic_energy_percent": {"O": 40, "P": 36, "Si": 24}}, {"branches": 42, "range_cm-1": [925, 1273], "kinetic_energy_percent": {"O": 72, "P": 24}}, {"branches": 2, "range_cm-1": [1301, 1324], "kinetic_energy_percent": {"O": 79, "Si": 15}}], "zero_point_energy_meV_per_atom": 101.4, "vibrational_free_energy_meV_per_atom": {"50 K": 101, "100 K": 100, "200 K": 94, "298 K": 82, "600 K": 16, "1000 K": -121}, "vibrational_entropy_J_per_K_mol_atoms": {"50 K": 0.8, "100 K": 3.2, "200 K": 9.0, "298 K": 14.2, "600 K": 27.0, "1000 K": 38.4}, "isochoric_heat_capacity_J_per_K_mol_atoms": {"50 K": 1.9, "100 K": 5.5, "200 K": 11.3, "298 K": 15.1, "600 K": 21.0, "1000 K": 23.3}, "isochoric_specific_heat_at_298_K_J_per_g_K": 0.608, "mean_on_site_force_constant_N_per_m": {"Ru": 468, "Si": 788, "P": 986, "O": 395}, "rms_displacement_along_one_axis_at_298_K_Å": {"Ru": 0.065, "Si": 0.073, "P": 0.073, "O": 0.097}, "rms_displacement_along_one_axis_at_0_K_Å": {"Ru": 0.032, "Si": 0.042, "P": 0.04, "O": 0.058}, "rms_displacement_by_axis_at_298_K_Å": {"Ru": {"c": 0.064, "perpendicular to c": 0.066}, "Si": {"c": 0.071, "perpendicular to c": 0.074}, "P": {"c": 0.073, "perpendicular to c": 0.073}, "O": {"c": 0.1, "perpendicular to c": 0.096}}}, "structure": {"cell": {"a": 8.275, "c": 39.4}, "sites": [["Ru", "12c", 0, 0, 0.1588], ["Si", "12c", 0, 0, 0.04], ["P", "36f", 0.0012, 0.2956, 0.2865], ["O", "6b", 0, 0, 0], ["O", "18e", 0.2104, 0, 0.25], ["O", "36f", 0.0484, 0.2048, 0.5532], ["O", "36f", 0.0884, 0.2241, 0.8727], ["O", "36f", 0.096, 0.2315, 0.1891]], "relaxed_in": "r²SCAN", "starting_structure": "a calculated one from the Materials Project"}, "ground_state": {"method": "r²SCAN", "program": "dft", "energy_above_hull_meV_per_atom": 19, "magnetic_order": "antiferromagnetic", "kind_of_order_is_decided_in_this_method": false}, "notes_on_the_results": {"notes": ["The zone's boundary is listed only where a wave doubles the cell. The softest mode there has 47% of its kinetic energy on O, 26% on Ru and 21% on P, and moves the atoms mostly perpendicular to c. O moves furthest.", "The forces are those of its calculated antiferromagnetic order at 0 K.", "The remaining notes are on the crystal's structure and ground state.", "The magnetic order is undecided, since the lowest states are too close to rank with confidence.", "Without a U, the gap in r²SCAN of a compound with moments on an open d shell can be several times too narrow.", "The ground state leaves out spin–orbit coupling, which is strong on Ru, and can change or remove the moments, and with them the order and any gap."]}, "run_times": {"this_property": ["r²SCAN single point, 35 runs (64 atoms, 128 k-points, spin-polarised): 1.9 to 8.4 min each on 16 vCPUs (AMD EPYC), summing to 3.8 h.", "r²SCAN single point, 114 runs (128 atoms, 64 k-points, spin-polarised): 7.0 to 12 min each on 32 vCPUs (AMD EPYC), summing to 17 h.", "PBEsol+U single point, 3 runs (64 atoms, spin-polarised): from 15 s (16 k-points) to 38 s (64 k-points) on 16 vCPUs (AMD EPYC), summing to 70 s.", "PBEsol+U search for the lowest filling of the orbitals (64 atoms, 4 k-points, spin-polarised, light settings): 1.7 min on 16 vCPUs (AMD EPYC).", "PBEsol+U relaxation (64 atoms, 16 k-points, spin-polarised, 6 steps): 25 s on 16 vCPUs (AMD EPYC).", "PBEsol+U single point with band energies, 2 runs (64 atoms, 64 k-points, spin-polarised): 60 s (bands at 26 k-points) and 70 s (bands at 33 k-points) on 16 vCPUs (AMD EPYC).", "PBEsol+U DFPT permittivity and Born charges with their ground state (64 atoms, 25 k-points, 36-point k-mesh for the field's response in a reduced basis, spin-polarised): 13 min on 32 vCPUs (AMD EPYC).", "phonopy, phonon spectrum and thermal properties from given force constants (64 atoms): 28 s on 4 vCPUs (AMD EPYC).", "phonopy, phonon density of states from given force constants (64 atoms): 11 s on 4 vCPUs (AMD EPYC).", "phonopy, phonon dispersion from given force constants (64 atoms): 4 s on 4 vCPUs (AMD EPYC).", "Together these used 613 vCPU-hours."]}}